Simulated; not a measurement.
{"material": "amorphous SiO₂/largely crystalline HfO₂ with an oxide layer of 75% Ba and 25% Y", "family": "dipole layers between amorphous silica and largely crystalline hafnia", "design": {"dopant": "Ba", "codopant": "Y", "share": 25}, "added_cations_1e14_per_cm2": {"Ba": 5.44, "Y": 1.81}, "method": "Learned potentials made this structure. NEP89 quenched the two films, and PET-MAD relaxed them, and then, with every mass set to 25 u, melted the middle of the stack at 5000 K, held it at 3200 K for 4.5 ps, cooled it to 1400 K in 9 ps and then to 100 K, and relaxed it. r²SCAN at 500 eV (PAW, Γ point, dipole correction) then relaxed it for up to 12 steps, towards 0.12 eV/Å. Atoms tagged 0 stayed where the potentials put them, and those tagged 2 moved as one body. The undoped stacks' and crystalline oxides' values were calculated beforehand in the DFT code, with the same PAW files. A threshold shift is the vacuum step of a blank, which is the same stack with a layer of HfO₂, less this stack's.", "check_against_measurements": "This method missed its check: for six elements, differences between mean shifts were 0.32 V off, where 0.25 was allowed and predicting no change gives 0.44. That supports a large change's direction, and not its size. The other quantities are unchecked. No measured shift was compared for Ba. Measured with Y alone, in other stacks: −0.14 V for 0.1 nm of its oxide, and −0.22 V for 0.7 nm (Zheng et al., IEEE Transactions on Electron Devices, 2022).", "limits": "There is no silicon channel, gate metal or fixed charge, and the layer was put at the interface by hand. The potentials have no explicit long-range electrostatics. PET-MAD's energies favour large dipoles more than r²SCAN's do, so it probably exaggerates differences between layers. The slab's free faces can set its gap. The melt's height is fixed by an assumed volume for each oxide, which the added thickness mostly repeats.", "note": "This is one small glass. Its step scatters from glass to glass by 0.6 to 1.2 V, depending on the layer, so only the mean of many is a prediction. A state's shares are as the DFT code divides it among the atoms, and another division would give other shares.", "zero_of_the_shifts": "The blank only adds HfO₂ to HfO₂, which should shift nothing, yet its vacuum step lies 0.26 ± 0.05 V from that of the stack with no layer, for an unknown cause. So the zero of these shifts is unsure by about that much, and those from the blank were mostly more negative than the measured ones.", "threshold_shift_of_all_cells_V": {"mean": -1.22, "standard_error": 0.086, "cells": 128, "mean_from_the_stack_with_no_layer": -0.955}, "r2SCAN": {"vacuum_step_hafnia_less_silica_eV": 0.274, "slab_gap_eV": 3.672, "highest_filled_state_shares": {"O": 0.94, "Si": 0.0, "Hf": 0.03, "Ba": 0.01, "Y": 0.01}, "lowest_empty_state_shares": {"O": 0.58, "Si": 0.1, "Hf": 0.21, "Ba": 0.1, "Y": 0.01}, "threshold_shift_V": -2.135, "largest_force_left_eV_per_angstrom": 0.092, "dopants": {"Ba": {"effective_coordination_number": 4.78, "oxygen_bond_angstrom": 2.675, "share_of_its_oxygens_on_Si": 0.64, "share_of_its_oxygens_on_Hf": 0.45}, "Y": {"effective_coordination_number": 5.12, "oxygen_bond_angstrom": 2.261, "share_of_its_oxygens_on_Si": 0.18, "share_of_its_oxygens_on_Hf": 0.82}}, "Si_O_Si_bridges": 43, "oxygens_on_one_Si": 10, "O_O_bonds": 0}, "structure_from_the_learned_potentials": {"cell_angstrom": [10.5, 10.5, 30.0], "elements": "O O O O Si O Si O O O O O Si O O Si Si Si O Si Si O O O Si O Si O O Si O O O Si O O O O O Si Si O O Si O O O O O Si Si O O O O O O Si Si O Si O O O Si Si O O Si O O Si O Hf Hf O O O O O O O O O O O O Hf O O Hf Hf O O O Hf Hf O O Hf O Hf Hf O Hf Hf Hf Hf O O Hf O Hf O O O O O O O O O O Hf O O O O Hf Hf Hf Hf O O O O Hf O Hf O O Hf O O O O O Ba O O Y O Ba Y O Ba O Ba Ba Ba O", "tags": "01001111001000010100011011110001001000001110110010001011111100011010110121211222221112211222122211121112112111222212111121112122211212222221211111111111111111111", "positions_angstrom": [[7.958, 3.794, 7.833], [6.144, 8.486, 10.226], [5.118, 6.359, 5.533], [9.864, 5.05, 6.282], [2.986, 9.431, 9.867], [0.858, 3.196, 10.041], [3.304, 3.922, 11.061], [6.095, 0.099, 12.478], [9.252, 0.925, 7.984], [0.346, 1.408, 5.851], [4.798, 4.051, 11.781], [6.62, 9.999, 7.846], [1.799, 3.466, 8.795], [5.679, 4.941, 7.621], [5.818, 0.955, 5.674], [10.179, 0.303, 11.868], [1.825, 1.175, 6.528], [6.275, 6.869, 10.385], [1.164, 7.209, 6.739], [4.845, 2.131, 6.224], [5.746, 4.946, 5.989], [6.552, 3.787, 9.909], [7.366, 3.572, 12.426], [1.703, 10.051, 6.534], [2.373, 1.07, 12.124], [4.749, 6.352, 10.278], [9.486, 8.018, 12.223], [6.784, 5.915, 11.636], [5.318, 7.782, 7.862], [0.31, 5.913, 7.313], [3.46, 8.271, 6.188], [2.996, 0.454, 13.436], [8.858, 8.914, 9.013], [5.643, 9.071, 8.796], [3.029, 8.164, 10.909], [2.117, 8.838, 8.613], [7.311, 4.863, 5.524], [4.976, 3.59, 5.472], [1.847, 2.175, 7.817], [2.095, 8.552, 7.014], [8.931, 7.383, 9.394], [8.738, 0.676, 12.478], [7.592, 0.306, 10.212], [9.296, 1.217, 6.354], [9.815, 7.094, 13.447], [3.312, 3.677, 9.454], [4.357, 10.012, 9.113], [9.771, 6.56, 8.339], [7.506, 6.583, 9.344], [6.4, 3.652, 8.305], [5.002, 7.804, 6.262], [8.697, 2.614, 5.778], [9.641, 7.11, 10.832], [8.28, 0.032, 5.805], [10.157, 0.358, 10.254], [10.316, 9.423, 18.511], [2.596, 5.385, 11.32], [8.902, 0.022, 9.286], [7.468, 10.318, 11.819], [0.088, 9.257, 12.246], [6.719, 10.214, 6.209], [3.318, 1.574, 5.951], [5.481, 2.404, 7.734], [0.761, 1.319, 12.471], [7.343, 7.588, 16.834], [8.514, 4.124, 6.336], [2.458, 0.197, 10.736], [6.064, 8.851, 5.585], [6.356, 4.303, 11.464], [8.042, 8.752, 12.006], [1.253, 4.799, 8.046], [3.592, 6.715, 11.424], [6.24, 2.425, 22.704], [0.573, 9.402, 20.237], [7.705, 2.423, 24.097], [8.74, 6.736, 16.965], [10.112, 4.116, 20.991], [0.987, 5.926, 22.707], [0.987, 9.43, 22.704], [0.99, 2.429, 22.714], [8.963, 9.439, 22.506], [3.751, 7.679, 24.463], [9.181, 4.574, 18.693], [10.047, 4.243, 16.074], [6.076, 4.381, 18.423], [6.557, 4.171, 24.526], [3.714, 9.44, 22.508], [10.346, 5.689, 17.373], [3.778, 8.952, 18.36], [3.749, 4.177, 24.474], [5.127, 7.674, 22.997], [7.709, 5.922, 24.096], [0.278, 10.354, 15.741], [1.312, 7.678, 24.516], [8.965, 2.426, 22.515], [5.121, 0.676, 22.996], [9.352, 0.008, 17.032], [5.046, 7.736, 20.822], [2.242, 0.258, 20.235], [10.371, 0.679, 22.999], [7.671, 2.302, 19.8], [5.774, 6.064, 19.602], [3.836, 9.291, 20.305], [6.562, 7.674, 24.522], [5.758, 2.665, 19.661], [4.684, 3.578, 16.915], [7.71, 9.427, 24.093], [2.947, 2.125, 20.561], [10.268, 0.695, 20.889], [4.815, 0.92, 20.698], [2.459, 5.926, 24.093], [6.236, 9.425, 22.707], [2.458, 2.427, 24.101], [8.997, 4.178, 24.47], [3.779, 2.692, 18.882], [1.305, 0.676, 24.525], [0.78, 5.977, 19.26], [3.663, 6.056, 19.136], [2.191, 3.948, 20.742], [6.116, 7.164, 17.847], [8.996, 0.675, 24.471], [10.184, 7.688, 20.93], [5.284, 4.252, 20.856], [9.382, 5.891, 20.362], [6.554, 0.676, 24.522], [2.234, 8.085, 20.505], [3.747, 0.679, 24.47], [1.309, 4.18, 24.528], [10.374, 7.678, 22.994], [9.542, 2.386, 20.132], [2.328, 5.891, 20.559], [10.373, 4.175, 23.002], [6.804, 7.234, 15.325], [8.964, 5.928, 22.51], [9.001, 7.68, 24.463], [3.717, 5.923, 22.51], [2.458, 9.43, 24.091], [3.714, 2.431, 22.515], [5.121, 4.172, 23.001], [1.328, 6.966, 16.734], [6.238, 5.922, 22.711], [3.165, 7.162, 17.412], [6.008, 2.034, 17.675], [8.268, 1.398, 16.078], [3.863, 7.986, 15.759], [7.712, 9.176, 16.963], [2.868, 2.623, 11.934], [5.228, 10.26, 16.662], [7.575, 6.448, 20.123], [3.722, 5.362, 16.526], [4.923, 6.29, 14.889], [5.961, 4.194, 15.448], [8.323, 5.289, 14.397], [8.05, 3.06, 17.352], [4.066, 6.81, 12.938], [1.228, 2.118, 15.318], [3.756, 2.224, 15.858], [5.329, 2.039, 13.715], [1.578, 8.575, 14.468], [9.366, 4.195, 10.524], [9.816, 1.767, 18.23]]}, "structure_after_r2SCAN": {"cell_angstrom": [10.5, 10.5, 30.0], "elements": "O O O O Si O Si O O O O O Si O O Si Si Si O Si Si O O O Si O Si O O Si O O O Si O O O O O Si Si O O Si O O O O O Si Si O O O O O O Si Si O Si O O O Si Si O O Si O O Si O Hf Hf O O O O O O O O O O O O Hf O O Hf Hf O O O Hf Hf O O Hf O Hf Hf O Hf Hf Hf Hf O O Hf O Hf O O O O O O O O O O Hf O O O O Hf Hf Hf Hf O O O O Hf O Hf O O Hf O O O O O Ba O O Y O Ba Y O Ba O Ba Ba Ba O", "tags": "01001111001000010100011011110001001000001110110010001011111100011010110121211222221112211222122211121112112111222212111121112122211212222221211111111111111111111", "positions_angstrom": [[7.958, 3.794, 7.833], [6.141, 8.479, 10.22], [5.118, 6.359, 5.533], [9.864, 5.05, 6.282], [2.99, 9.423, 9.876], [0.844, 3.202, 10.027], [3.305, 3.907, 11.059], [6.092, 0.15, 12.459], [9.252, 0.925, 7.984], [0.346, 1.408, 5.851], [4.8, 4.03, 11.764], [6.62, 9.999, 7.846], [1.799, 3.466, 8.795], [5.679, 4.941, 7.621], [5.818, 0.955, 5.674], [10.191, 0.28, 11.873], [1.825, 1.175, 6.528], [6.264, 6.86, 10.365], [1.164, 7.209, 6.739], [4.845, 2.131, 6.224], [5.746, 4.946, 5.989], [6.564, 3.775, 9.904], [7.37, 3.572, 12.426], [1.703, 10.051, 6.534], [2.388, 1.05, 12.143], [4.74, 6.339, 10.244], [9.447, 8.013, 12.23], [6.776, 5.904, 11.606], [5.318, 7.782, 7.862], [0.31, 5.913, 7.313], [3.46, 8.271, 6.188], [3.022, 0.442, 13.445], [8.858, 8.914, 9.013], [5.643, 9.071, 8.796], [3.031, 8.142, 10.89], [2.117, 8.838, 8.613], [7.311, 4.863, 5.524], [4.976, 3.59, 5.472], [1.847, 2.175, 7.817], [2.095, 8.552, 7.014], [8.918, 7.382, 9.388], [8.756, 0.686, 12.471], [7.603, 0.328, 10.208], [9.296, 1.217, 6.354], [9.744, 7.059, 13.439], [3.309, 3.676, 9.446], [4.357, 10.012, 9.113], [9.771, 6.56, 8.339], [7.495, 6.585, 9.318], [6.4, 3.652, 8.305], [5.002, 7.804, 6.262], [8.697, 2.614, 5.778], [9.612, 7.114, 10.831], [8.28, 0.032, 5.805], [10.177, 0.335, 10.255], [10.192, 9.424, 18.51], [2.598, 5.37, 11.317], [8.913, 0.023, 9.297], [7.47, 10.349, 11.824], [0.073, 9.229, 12.25], [6.719, 10.214, 6.209], [3.318, 1.574, 5.951], [5.481, 2.404, 7.734], [0.777, 1.287, 12.477], [7.219, 7.551, 16.855], [8.514, 4.124, 6.336], [2.462, 0.185, 10.742], [6.064, 8.851, 5.585], [6.355, 4.289, 11.46], [8.025, 8.775, 12.002], [1.253, 4.799, 8.046], [3.6, 6.701, 11.412], [6.051, 2.448, 22.709], [0.399, 9.426, 20.257], [7.516, 2.446, 24.102], [8.59, 6.654, 16.964], [9.922, 4.139, 21.006], [0.798, 5.949, 22.712], [0.798, 9.453, 22.709], [0.801, 2.452, 22.719], [8.774, 9.462, 22.512], [3.562, 7.702, 24.468], [9.072, 4.526, 18.687], [10.032, 4.26, 16.051], [5.934, 4.374, 18.454], [6.368, 4.194, 24.531], [3.525, 9.463, 22.513], [10.232, 5.669, 17.404], [3.673, 8.973, 18.367], [3.56, 4.2, 24.479], [4.938, 7.697, 23.003], [7.52, 5.946, 24.101], [0.139, 10.402, 15.747], [1.123, 7.701, 24.521], [8.776, 2.45, 22.52], [4.932, 0.699, 23.001], [9.216, 0.011, 17.049], [4.872, 7.746, 20.821], [2.069, 0.279, 20.222], [10.182, 0.702, 23.004], [7.522, 2.325, 19.79], [5.618, 6.06, 19.635], [3.672, 9.318, 20.314], [6.373, 7.697, 24.527], [5.592, 2.657, 19.703], [4.552, 3.608, 16.957], [7.521, 9.45, 24.098], [2.759, 2.148, 20.565], [10.09, 0.726, 20.884], [4.64, 0.934, 20.708], [2.27, 5.949, 24.098], [6.048, 9.448, 22.713], [2.269, 2.45, 24.106], [8.808, 4.201, 24.475], [3.614, 2.736, 18.901], [1.116, 0.699, 24.53], [0.617, 5.994, 19.294], [3.503, 6.071, 19.154], [2.009, 3.967, 20.735], [5.95, 7.126, 17.81], [8.807, 0.698, 24.476], [10.017, 7.705, 20.934], [5.13, 4.284, 20.859], [9.222, 5.915, 20.374], [6.365, 0.699, 24.527], [2.069, 8.117, 20.484], [3.558, 0.702, 24.475], [1.12, 4.203, 24.533], [10.185, 7.702, 22.999], [9.391, 2.424, 20.124], [2.173, 5.922, 20.589], [10.184, 4.198, 23.007], [6.728, 7.263, 15.312], [8.775, 5.952, 22.515], [8.812, 7.703, 24.468], [3.528, 5.946, 22.515], [2.269, 9.453, 24.096], [3.525, 2.454, 22.521], [4.932, 4.195, 23.006], [1.207, 6.986, 16.771], [6.049, 5.945, 22.716], [3.046, 7.181, 17.44], [5.829, 2.027, 17.731], [8.012, 1.337, 16.115], [3.738, 8.004, 15.767], [7.614, 9.123, 17.033], [2.856, 2.611, 11.917], [5.184, 10.235, 16.676], [7.438, 6.494, 20.042], [3.61, 5.389, 16.539], [4.842, 6.327, 14.934], [5.879, 4.208, 15.502], [8.244, 5.276, 14.463], [7.856, 3.026, 17.401], [4.096, 6.785, 12.913], [1.13, 2.172, 15.414], [3.65, 2.271, 15.853], [5.315, 2.053, 13.8], [1.471, 8.604, 14.555], [9.39, 4.248, 10.639], [9.655, 1.756, 18.206]]}, "run_times": ["melt and quench of 2 cells with the learned potential PET-MAD, 64 runs (161 atoms): 1,936 to 6,638 s each on 4 vCPUs (AMD EPYC, Intel Xeon).", "r²SCAN relaxation, 128 runs (161 atoms): 107 to 960 s each on 16 vCPUs (AMD EPYC, Intel Xeon).", "HSE06 single point, 4 runs (161 atoms): 423 to 945 s each on 16 vCPUs (AMD EPYC, Intel Xeon)."]}